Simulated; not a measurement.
{"formula": "SrCa2PdO5", "space_group": "Immm", "property": "Bader charges", "method": {"name": "r²SCAN, with Bader's analysis of the density", "program": "our DFT code", "known_error": "In our tests on over 100 crystals, our DFT code's and VASP's mean charges of an element differed by 0.01 e in the median, and by about 0.3 e at most, in perchlorates, where our DFT code's match a calculation with all the electrons."}, "notes": ["Sites are numbered by element in the order of the structure's list, and are given only where an element's atoms differ by 0.05 e or more.", "A Bader charge is not an oxidation state: in a salt it's usually smaller, and in an alloy it also counts how the atoms share the space.", "Our own script averages the atoms' charges, and gives any maximum of the density on a bond between two like atoms of a non-metal or metalloid to those atoms."], "caution": "The crystal's structure or ground state is in some doubt; see the notes after the results.", "structure": {"cell": {"a": 3.834, "b": 5.657, "c": 11.134}, "sites": [["Sr", "2a", 0, 0, 0], ["Ca", "4j", 0.5, 0, 0.2899], ["Pd", "2c", 0.5, 0.5, 0], ["O", "2d", 0.5, 0, 0.5], ["O", "8l", 0, 0.2427, 0.3677]], "relaxed_in": "r²SCAN", "starting_structure": "a calculated one from the Alexandria database"}, "values": {"mean_charges_e": {"Sr": 1.63, "Ca": 1.56, "Pd": 1.49, "O": -1.25}, "charges_of_unlike_sites_e": {"O1": -1.15, "O2": -1.27}, "mean_basin_volumes_Å3": {"Sr": 17.6, "Ca": 11.7, "Pd": 10.1, "O": 13.9}}, "ground_state": {"method": "r²SCAN", "program": "our DFT code", "energy_above_hull_meV_per_atom": 58, "magnetic_order": "none"}, "notes_on_the_results": {"notes": ["The remaining notes are on the crystal's structure and ground state.", "In r²SCAN, a gap as narrow as this crystal's is often half the real one, or less."]}, "run_times": {"this_property": ["Our DFT code, r²SCAN single point with Bader charges (9 atoms, 320 k-points): 11 s on 4 vCPUs (AMD EPYC)."]}}